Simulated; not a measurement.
{"formula": "Ta14WIr", "space_group": "Cmmm", "property": "optical response and colour of a metal", "method": {"name": "r²SCAN", "program": "dft", "known_error": "In our tests on 21 metals, its reflectance near 633 nm missed the measured one by 4 percentage points in the median, but by 19 to 28 in copper, TiN and AuAl₂, and in an earlier test by 38 in VN."}, "notes": ["The spectrum is that of independent particles, without local fields or spin–orbit coupling. The free electrons' damping isn't calculated, but taken as 0.1 eV. The transitions between bands are smeared by 0.1 eV, and their lifetimes, which would smooth peaks and dips, are left out.", "A reflectance is a flat surface's at normal incidence, and the colour is that of its mirror reflection in daylight. They and ε are means over polarisations. The film is free-standing and has that mean ε, and the sunlight is AM1.5G. The sphere is far smaller than the wavelength, and a value for a range is a mean over photon energy.", "The lowest plasmon is taken as the first energy at which ε₁ rises through zero with an ε₂ under 2, or under 5 if that zero is sharp. The strongest peak of energy loss can lie far higher. Over 8 eV ε₁ often grazes zero, so the plasmon can be many eV wide, and another zero could have counted. Its energy hasn't been tested against measurement."], "values": {"unscreened_plasma_energy_of_free_electrons_eV": 5.62, "least_unscreened_plasma_energy_over_polarisations_eV": 4.39, "polarisation_of_plasmon_and_onset": "along a", "lowest_plasmon_eV": 22.62, "interband_onset_eV": null, "reflectance_percent": {"450 nm": 51, "550 nm": 52, "633 nm": 55, "650 nm": 56}, "permittivity_at_633_nm": {"ε1": -2.9, "ε2": 18}, "interband_ε2": {"0.5 eV": 110, "0.75 eV": 47, "1 eV": 26, "1.25 eV": 22, "1.5 eV": 20, "2 eV": 18, "3 eV": 16, "5 eV": 13}, "plasmonic_quality_−ε1/ε2_at_633_nm": 0.16, "colour_CIELAB": {"L*": 78, "a*": 1, "b*": 1, "C*": 2}, "sunlight_absorbed_by_an_opaque_piece_percent": 35, "daylight_through_a_10_nm_film_percent": 24, "width_of_hyperbolic_range_eV": 0.0, "absorption_of_a_small_sphere_in_water_um2_per_um3": {"400 to 700 nm": 14, "700 to 1350 nm": 4.9}, "mean_interband_ε2_from_800_to_2500_nm": 38}, "structure": {"cell": {"a": 6.515, "b": 9.294, "c": 9.27}, "sites": [["Ta", "2a", 0, 0, 0], ["Ta", "2b", 0.5, 0, 0], ["Ta", "4e", 0.25, 0.25, 0], ["Ta", "4f", 0.25, 0.25, 0.5], ["Ta", "8n", 0, 0.2505, 0.249], ["Ta", "8o", 0.2518, 0, 0.2577], ["W", "2c", 0.5, 0, 0.5], ["Ir", "2d", 0, 0, 0.5]], "relaxed_in": "r²SCAN", "starting_structure": "a calculated one from the Alexandria database"}, "ground_state": {"method": "r²SCAN", "program": "dft", "energy_above_hull_meV_per_atom": 23, "magnetic_order": "none"}, "notes_on_the_results": {"notes": ["The free electrons' plasma energy is 5.62 eV (6.8 along a, 5.4 along b and 4.4 along c). The plasmon is given for light polarised along a, where the crystal conducts best. That polarisation's ε₁ first rises through zero at 2.27 eV, but with an ε₂ of 19 that is too damped to count as a plasmon. The lowest zero that is sharp, or has little loss, is the plasmon at 22.62 eV.", "Up to 8 eV, the mean ε₂ of the transitions between bands has a local peak of 19 at 5.6 eV. For light polarised along a, the ε₂ of the transitions between bands is already over 1 at 0.3 eV, the lowest energy that is looked at, so no onset is given. A clear window, in which it stays under 1 just above the plasmon, is looked for only where the plasmon lies under 5 eV.", "At 633 nm, depending on the polarisation, it reflects 58% along a, 55% along b and 54% along c, a contrast of 4 points.", "The absorption of a small sphere of it in water has no strong, clear peak between 0.5 and 5 eV, but rises to 33 μm² per μm³ by 5 eV. The sphere's plasmon needs ε₁ near −3.5 and a small ε₂.", "From 2.14 eV to 3.18 eV, ε₁ is negative for one polarisation and positive for another, and that is the widest of several such stretches. But to count as hyperbolic it has to be larger in size than ε₂ in both, and no such range is 0.05 eV wide. Within that stretch it comes nearest at 2.69 eV, where ε is −1.2 + 18i along a, 1.1 + 18i along b and 0.27 + 17i along c."]}, "run_times": {"this_property": ["r²SCAN single point with independent-particle optics (16 atoms, 240 k-points, 120-point k-mesh for the optics, 273 bands, k·p interpolation between the k-points): 61 s on 16 vCPUs (AMD EPYC)."]}}